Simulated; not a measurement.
{"series": "Capture at the levels of v_Si–H_i in 4H-SiC", "what_changes": "the charge", "about": "These values are gathered from the members' own records, and the series may have further members that aren't given here. A pair of members is compared in the methods that have both. The methods disagree on it if two put it in opposite orders, each by more than any stated margin, and it's otherwise too close to tell if one is within that margin. Signs are counted likewise. A percentage is null where the mean size is within the margin. Agreement between methods doesn't show that they're right.", "quantities": [{"quantity": "the level above the valence band, in eV", "methods_and_checks": ["DFT, in supercells of 120 to 224 sites, with the screened hybrid HSE06, r²SCAN with 1/ε∞ of exact exchange (DD-r²SCAN), the middle-range hybrid HISS and plain r²SCAN. Each has its own band edges and its own curves, along the line between the two charges' minima. A small v is a vacancy. HSE06's levels passed their lab check, missing 55 measured ones, mostly in Si, Ge and GaN, by 0.13 eV on average (10% of the gap), while HISS's and r²SCAN's failed it. HSE06's differences within a host missed by 0.14 eV, nearly their own mean size, its only three in oxides were about 0.4 eV too shallow, and no gate oxide or silicon nitride was checked."], "members": [{"member": "(0/-1)", "note": "It lies on the hexagonal site of Si. Its own record has further notes.", "HSE06": 1.45, "DD-r²SCAN": 1.68, "HISS": 1.96, "r²SCAN": 1.05}, {"member": "(-1/-2)", "note": "It lies on the hexagonal site of Si. Its own record has further notes.", "HSE06": 2.29, "DD-r²SCAN": 2.45, "HISS": 2.61, "r²SCAN": 1.95}, {"member": "(-2/-3)", "note": "It lies on the quasi-cubic site of Si. Its own record has further notes.", "HSE06": 2.6, "DD-r²SCAN": 2.79, "HISS": 2.99, "r²SCAN": 2.26}], "agreement": {"margin": 0.03, "all methods": {"on_each_member's_sign": {"agree": 3, "disagree": 0}, "on_each_pair's_order": {"agree": 3, "disagree": 0}}, "DD-r²SCAN against HSE06": {"on_each_member's_sign": {"agree": 3, "disagree": 0}, "on_each_pair's_order": {"agree": 3, "disagree": 0}, "mean_difference": 0.193, "mean_absolute_difference_as_percent_of_the_mean_size": 9.1, "mean_absolute_difference_in_changes_between_members_as_percent_of_their_mean_size": 6.1}, "HISS against HSE06": {"on_each_member's_sign": {"agree": 3, "disagree": 0}, "on_each_pair's_order": {"agree": 3, "disagree": 0}, "mean_difference": 0.407, "mean_absolute_difference_as_percent_of_the_mean_size": 19.2, "mean_absolute_difference_in_changes_between_members_as_percent_of_their_mean_size": 16.5}, "r²SCAN against HSE06": {"on_each_member's_sign": {"agree": 3, "disagree": 0}, "on_each_pair's_order": {"agree": 3, "disagree": 0}, "mean_absolute_difference_as_percent_of_the_mean_size": 17.0, "mean_absolute_difference_in_changes_between_members_as_percent_of_their_mean_size": 5.2}}}, {"quantity": "the mean of the two charges' relaxation energies, in eV", "methods_and_checks": ["DFT, in supercells of 120 to 224 sites, with the screened hybrid HSE06, r²SCAN with 1/ε∞ of exact exchange (DD-r²SCAN), the middle-range hybrid HISS and plain r²SCAN. Each has its own band edges and its own curves, along the line between the two charges' minima. A small v is a vacancy. These missed their lab check: 20 in HSE06, mostly in GaN, were too large by 0.17 eV on average (53% of their mean), as an offset and not a factor, though changes within a host were good to 28%."], "members": [{"member": "(0/-1)", "note": "It lies on the hexagonal site of Si. Its own record has further notes. In HISS v_Si–H_i(-1) changes its electronic state on the way to the conduction band, probably as its remaining hole hops to the carrier's atom.", "HSE06": 0.27, "DD-r²SCAN": 0.28, "r²SCAN": 0.25}, {"member": "(-1/-2)", "note": "It lies on the hexagonal site of Si. Its own record has further notes.", "DD-r²SCAN": 0.38, "HISS": 0.43, "r²SCAN": 0.3}, {"member": "(-2/-3)", "note": "It lies on the quasi-cubic site of Si. Its own record has further notes.", "HSE06": 0.38, "DD-r²SCAN": 0.41, "HISS": 0.47, "r²SCAN": 0.33}]}, {"quantity": "the classical barrier to capturing an electron, in eV, where the level is in the gap and the curves give one under 2.5", "methods_and_checks": ["DFT, in supercells of 120 to 224 sites, with the screened hybrid HSE06, r²SCAN with 1/ε∞ of exact exchange (DD-r²SCAN), the middle-range hybrid HISS and plain r²SCAN. Each has its own band edges and its own curves, along the line between the two charges' minima. A small v is a vacancy. These missed their lab check: half of 16 in HSE06 were 0.12 to 2.3 eV where the measured activation energy is under 0.09, so a high one doesn't show that the real capture is slow."], "members": [{"member": "(0/-1)", "note": "It lies on the hexagonal site of Si. Its own record has further notes."}, {"member": "(-1/-2)", "note": "It lies on the hexagonal site of Si. Its own record has further notes. HSE06's, DD-r²SCAN's, HISS's and r²SCAN's rest on an extended curve.", "HISS": 0.06}, {"member": "(-2/-3)", "note": "It lies on the quasi-cubic site of Si. Its own record has further notes.", "HSE06": 0.01, "DD-r²SCAN": 0.04, "HISS": 0.02, "r²SCAN": 0.0}]}]}